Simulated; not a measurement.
{"material": "amorphous SiO₂/largely crystalline HfO₂ with an oxide layer of 75% Mo and 25% Te", "family": "dipole layers between amorphous silica and largely crystalline hafnia", "design": {"dopant": "Te", "codopant": "Mo", "share": 75}, "added_cations_1e14_per_cm2": {"Mo": 5.44, "Te": 1.81}, "method": "Learned potentials made this structure. NEP89 quenched the two films, and PET-MAD relaxed them, and then, with every mass set to 25 u, melted the middle of the stack at 5000 K, held it at 3200 K for 4.5 ps, cooled it to 1400 K in 9 ps and then to 100 K, and relaxed it. r²SCAN at 500 eV (PAW, Γ point, dipole correction) then relaxed it for up to 12 steps, towards 0.12 eV/Å. Atoms tagged 0 stayed where the potentials put them, and those tagged 2 moved as one body. The undoped stacks' and crystalline oxides' values were calculated beforehand in the DFT code, with the same PAW files. A threshold shift is the vacuum step of a blank, which is the same stack with a layer of HfO₂, less this stack's.", "check_against_measurements": "This method missed its check: for six elements, differences between mean shifts were 0.32 V off, where 0.25 was allowed and predicting no change gives 0.44. That supports a large change's direction, and not its size. The other quantities are unchecked. No measured shift was compared for Mo. No measured shift was compared for Te.", "limits": "There is no silicon channel, gate metal or fixed charge, and the layer was put at the interface by hand. The potentials have no explicit long-range electrostatics. PET-MAD's energies favour large dipoles more than r²SCAN's do, so it probably exaggerates differences between layers. The slab's free faces can set its gap. The melt's height is fixed by an assumed volume for each oxide, which the added thickness mostly repeats.", "note": "This is one small glass. Its step scatters from glass to glass by 0.6 to 1.2 V, depending on the layer, so only the mean of many is a prediction. A state's shares are as the DFT code divides it among the atoms, and another division would give other shares.", "zero_of_the_shifts": "The blank only adds HfO₂ to HfO₂, which should shift nothing, yet its vacuum step lies 0.26 ± 0.05 V from that of the stack with no layer, for an unknown cause. So the zero of these shifts is unsure by about that much, and those from the blank were mostly more negative than the measured ones.", "threshold_shift_of_all_cells_V": {"mean": -0.479, "standard_error": 0.072, "cells": 123, "mean_from_the_stack_with_no_layer": -0.195}, "r2SCAN": {"vacuum_step_hafnia_less_silica_eV": -1.407, "slab_gap_eV": 2.198, "highest_filled_state_shares": {"O": 0.94, "Si": 0.0, "Hf": 0.05, "Te": 0.01, "Mo": 0.01}, "lowest_empty_state_shares": {"O": 0.36, "Si": 0.0, "Hf": 0.05, "Te": 0.0, "Mo": 0.59}, "threshold_shift_V": 0.673, "largest_force_left_eV_per_angstrom": 1.202, "dopants": {"Mo": {"effective_coordination_number": 3.97, "oxygen_bond_angstrom": 1.793, "share_of_its_oxygens_on_Si": 0.0, "share_of_its_oxygens_on_Hf": 0.6}, "Te": {"effective_coordination_number": 2.83, "oxygen_bond_angstrom": 1.874, "share_of_its_oxygens_on_Si": 0.33, "share_of_its_oxygens_on_Hf": 0.17}}, "Si_O_Si_bridges": 47, "oxygens_on_one_Si": 2, "O_O_bonds": 0}, "structure_from_the_learned_potentials": {"cell_angstrom": [10.5, 10.5, 31.0], "elements": "O O Si O O O O O O O Si O O O Si Si O O Si Si O O Si Si O O Si O Si Si O Si Si Si Si Si O Si Si O Si O Si O O O O O Si O O O O O O Si O O O O O O O Si O O Si O O O O O O Hf Hf Hf O O O Hf O O O O O Hf O O O Hf Hf Hf O O O Hf O O O O O Hf O O O O O O O Hf O O O O Hf O Hf O O Hf Hf O O O Hf O O O O O Hf O Hf Hf Hf Hf O Hf O O O Hf O Hf O O O Te Mo O O O O O Mo O Mo O O O O Mo O O O O O O Mo O Mo O O Te", "tags": "101000101101001011110110100000111000111111111010111100001000001000010111221122212111221111121222212112122121221211111212211122222221111211122221111111111111111111111111111111", "positions_angstrom": [[8.484, 8.848, 10.179], [10.096, 2.97, 6.255], [1.042, 9.826, 11.386], [10.276, 7.886, 8.378], [8.275, 9.634, 7.735], [0.673, 5.413, 7.497], [8.379, 4.812, 10.578], [6.567, 9.819, 5.59], [1.128, 6.29, 9.963], [0.818, 0.819, 11.9], [7.968, 6.648, 6.604], [7.26, 0.409, 21.858], [10.433, 0.871, 7.8], [6.603, 4.826, 8.596], [6.254, 7.513, 11.999], [10.237, 1.318, 6.245], [9.604, 7.872, 18.18], [9.394, 2.162, 13.085], [8.142, 1.639, 12.164], [2.435, 5.598, 10.642], [8.426, 7.992, 5.748], [3.265, 2.47, 11.25], [5.89, 3.545, 12.772], [3.906, 7.888, 8.154], [3.491, 6.787, 10.926], [9.047, 0.356, 5.621], [1.273, 0.52, 8.631], [5.052, 3.951, 6.775], [8.095, 9.594, 6.122], [8.754, 8.41, 8.687], [5.93, 4.187, 11.265], [3.739, 8.384, 11.013], [3.055, 2.828, 9.697], [2.573, 0.771, 6.091], [4.541, 2.48, 7.226], [5.128, 10.182, 6.255], [2.484, 9.142, 11.74], [0.366, 2.284, 12.407], [8.703, 9.083, 11.756], [10.011, 0.374, 22.032], [6.818, 5.11, 10.218], [5.162, 8.696, 11.724], [2.903, 3.4, 12.531], [2.866, 4.439, 9.576], [2.39, 4.88, 12.09], [2.347, 10.496, 7.526], [6.723, 2.166, 12.734], [4.578, 6.407, 8.005], [9.289, 3.506, 10.23], [0.135, 3.338, 11.146], [6.466, 6.635, 10.644], [8.39, 2.196, 10.639], [7.896, 7.128, 8.173], [5.435, 1.147, 6.937], [3.135, 2.264, 6.429], [9.962, 4.317, 7.218], [8.17, 0.041, 12.159], [4.354, 2.448, 8.832], [2.32, 7.533, 7.916], [6.473, 6.124, 6.247], [8.878, 5.3, 6.494], [1.109, 0.936, 5.41], [3.95, 8.806, 9.482], [0.96, 6.769, 8.391], [9.624, 3.639, 8.664], [4.681, 8.892, 7.141], [5.628, 5.337, 7.398], [1.801, 1.939, 9.209], [3.78, 10.468, 5.331], [10.316, 8.93, 11.999], [1.616, 2.796, 13.29], [0.987, 9.927, 9.768], [5.859, 5.633, 23.658], [7.114, 2.131, 25.239], [8.899, 3.727, 20.0], [6.152, 2.094, 21.578], [8.582, 5.635, 23.845], [5.86, 2.131, 23.657], [5.822, 0.382, 25.614], [3.223, 4.031, 20.062], [5.82, 7.388, 25.614], [2.174, 7.669, 21.532], [5.794, 9.839, 16.059], [1.951, 3.948, 21.719], [0.567, 3.883, 25.606], [9.698, 7.383, 24.132], [7.31, 7.3, 21.772], [10.052, 7.394, 21.963], [0.749, 6.075, 16.197], [0.309, 9.803, 18.243], [8.71, 0.366, 20.315], [7.116, 9.13, 25.239], [5.548, 5.015, 16.967], [3.334, 2.134, 23.854], [5.862, 9.128, 23.656], [9.697, 3.883, 24.131], [0.568, 0.382, 25.607], [4.756, 7.258, 22.022], [8.584, 9.132, 23.846], [4.736, 3.795, 21.815], [2.116, 0.366, 21.919], [4.446, 7.386, 24.144], [9.732, 5.633, 20.068], [8.264, 7.381, 25.662], [3.009, 3.883, 25.666], [9.724, 3.523, 18.083], [5.821, 3.885, 25.614], [2.149, 5.784, 20.098], [8.261, 3.883, 25.658], [1.859, 9.132, 25.239], [10.112, 2.083, 20.196], [0.567, 7.383, 25.607], [3.231, 7.668, 18.636], [5.838, 7.732, 17.894], [6.108, 5.643, 21.511], [9.15, 0.258, 18.369], [1.02, 2.12, 21.609], [0.61, 5.627, 23.65], [0.785, 8.747, 16.515], [1.86, 5.631, 25.238], [7.116, 5.633, 25.239], [9.957, 3.918, 21.965], [4.729, 0.421, 22.017], [4.514, 8.956, 20.338], [9.697, 0.384, 24.133], [3.332, 9.136, 23.854], [3.008, 0.384, 25.669], [3.333, 5.635, 23.852], [0.607, 2.131, 23.652], [8.263, 0.382, 25.661], [4.448, 0.384, 24.145], [7.478, 9.168, 20.051], [8.751, 7.508, 20.239], [0.912, 9.288, 21.589], [6.139, 9.109, 21.578], [4.448, 3.885, 24.142], [5.25, 1.445, 19.845], [3.502, 0.322, 20.26], [2.03, 3.873, 18.342], [0.609, 9.128, 23.652], [8.58, 2.132, 23.845], [1.861, 2.132, 25.238], [3.006, 7.383, 25.667], [0.666, 5.597, 21.538], [7.24, 4.088, 18.533], [7.166, 6.317, 19.456], [7.543, 2.04, 19.84], [5.333, 5.758, 14.782], [3.5, 7.247, 20.27], [4.629, 5.735, 20.02], [0.871, 3.274, 15.837], [6.536, 6.88, 15.638], [6.266, 1.838, 16.979], [6.534, 4.441, 14.003], [6.767, 6.067, 17.624], [7.706, 8.04, 12.49], [4.755, 9.022, 17.075], [10.006, 9.178, 20.168], [4.571, 3.426, 18.556], [9.366, 7.741, 15.022], [4.067, 10.266, 18.103], [0.799, 2.904, 17.473], [2.119, 0.027, 14.68], [5.467, 6.663, 13.117], [4.331, 3.451, 13.303], [1.814, 9.774, 19.671], [2.58, 2.1, 20.171], [8.418, 5.829, 16.943], [6.123, 2.592, 18.466], [3.539, 8.259, 15.885], [9.888, 7.048, 16.486], [1.088, 1.108, 17.628], [7.28, 3.986, 21.388], [1.882, 8.774, 14.899]]}, "structure_after_r2SCAN": {"cell_angstrom": [10.5, 10.5, 31.0], "elements": "O O Si O O O O O O O Si O O O Si Si O O Si Si O O Si Si O O Si O Si Si O Si Si Si Si Si O Si Si O Si O Si O O O O O Si O O O O O O Si O O O O O O O Si O O Si O O O O O O Hf Hf Hf O O O Hf O O O O O Hf O O O Hf Hf Hf O O O Hf O O O O O Hf O O O O O O O Hf O O O O Hf O Hf O O Hf Hf O O O Hf O O O O O Hf O Hf Hf Hf Hf O Hf O O O Hf O Hf O O O Te Mo O O O O O Mo O Mo O O O O Mo O O O O O O Mo O Mo O O Te", "tags": "101000101101001011110110100000111000111111111010111100001000001000010111221122212111221111121222212112122121221211111212211122222221111211122221111111111111111111111111111111", "positions_angstrom": [[8.463, 8.805, 10.182], [10.096, 2.97, 6.255], [1.061, 9.799, 11.402], [10.276, 7.886, 8.378], [8.275, 9.634, 7.735], [0.673, 5.413, 7.497], [8.375, 4.766, 10.592], [6.567, 9.819, 5.59], [1.134, 6.285, 9.964], [0.878, 0.779, 11.99], [7.968, 6.648, 6.604], [9.319, 0.0, 22.036], [10.433, 0.871, 7.8], [6.603, 4.826, 8.596], [6.292, 7.437, 12.124], [10.237, 1.318, 6.245], [11.496, 7.445, 18.238], [9.391, 2.133, 13.059], [8.147, 1.588, 12.131], [2.42, 5.566, 10.661], [8.426, 7.992, 5.748], [3.252, 2.471, 11.29], [5.918, 3.47, 12.67], [3.906, 7.888, 8.154], [3.497, 6.733, 10.951], [9.047, 0.356, 5.621], [1.273, 0.52, 8.631], [5.052, 3.951, 6.775], [8.095, 9.594, 6.122], [8.754, 8.41, 8.687], [5.897, 4.067, 11.151], [3.757, 8.321, 11.043], [3.064, 2.811, 9.724], [2.573, 0.771, 6.091], [4.541, 2.48, 7.226], [5.128, 10.182, 6.255], [2.508, 9.115, 11.734], [0.382, 2.263, 12.414], [8.727, 9.04, 11.751], [12.07, -0.042, 22.172], [6.816, 5.06, 10.22], [5.134, 8.564, 11.87], [2.925, 3.4, 12.593], [2.86, 4.418, 9.596], [2.376, 4.854, 12.112], [2.347, 10.496, 7.526], [6.681, 2.047, 12.641], [4.578, 6.407, 8.005], [9.298, 3.472, 10.228], [0.15, 3.293, 11.136], [6.448, 6.546, 10.774], [8.413, 2.15, 10.611], [7.896, 7.128, 8.173], [5.435, 1.147, 6.937], [3.135, 2.264, 6.429], [9.962, 4.317, 7.218], [8.195, -0.005, 12.139], [4.354, 2.448, 8.832], [2.32, 7.533, 7.916], [6.473, 6.124, 6.247], [8.878, 5.3, 6.494], [1.109, 0.936, 5.41], [4.02, 8.75, 9.52], [0.96, 6.769, 8.391], [9.624, 3.639, 8.664], [4.681, 8.892, 7.141], [5.628, 5.337, 7.398], [1.811, 1.929, 9.221], [3.78, 10.468, 5.331], [10.332, 8.894, 11.968], [1.607, 2.799, 13.338], [0.99, 9.943, 9.784], [7.944, 5.211, 23.82], [9.199, 1.709, 25.401], [10.933, 3.292, 20.012], [8.203, 1.676, 21.729], [10.667, 5.214, 24.006], [7.944, 1.71, 23.819], [7.907, -0.039, 25.776], [5.259, 3.658, 20.188], [7.905, 6.966, 25.775], [4.274, 7.328, 21.678], [7.197, 9.877, 15.666], [4.004, 3.554, 21.859], [2.652, 3.462, 25.767], [11.783, 6.962, 24.294], [9.35, 6.818, 21.815], [12.117, 6.983, 22.089], [2.458, 5.713, 16.133], [2.328, 9.42, 18.358], [10.757, -0.05, 20.483], [9.201, 8.708, 25.401], [7.225, 5.156, 17.536], [5.419, 1.712, 24.015], [7.947, 8.707, 23.818], [11.781, 3.462, 24.293], [2.653, -0.039, 25.768], [6.816, 6.897, 22.172], [10.669, 8.711, 24.007], [6.803, 3.378, 22.042], [4.17, -0.038, 22.067], [6.531, 6.964, 24.305], [11.711, 5.201, 20.212], [10.348, 6.96, 25.824], [5.093, 3.462, 25.827], [11.835, 3.148, 18.118], [7.905, 3.464, 25.776], [4.179, 5.417, 20.259], [10.346, 3.462, 25.82], [3.944, 8.711, 25.401], [12.171, 1.682, 20.31], [2.651, 6.962, 25.768], [5.439, 7.202, 18.752], [8.084, 7.987, 17.649], [8.122, 5.183, 21.739], [11.18, -0.152, 18.523], [3.056, 1.732, 21.753], [2.695, 5.206, 23.811], [2.625, 8.444, 16.559], [3.945, 5.21, 25.4], [9.2, 5.212, 25.401], [12.022, 3.479, 22.118], [6.792, 0.002, 22.177], [6.578, 8.583, 20.459], [11.782, -0.037, 24.295], [5.416, 8.714, 24.015], [5.092, -0.038, 25.83], [5.417, 5.213, 24.014], [2.692, 1.71, 23.813], [10.348, -0.04, 25.822], [6.533, -0.037, 24.306], [9.528, 8.772, 20.226], [10.803, 7.096, 20.321], [2.96, 8.879, 21.726], [8.182, 8.703, 21.731], [6.533, 3.464, 24.304], [7.282, 1.047, 20.006], [5.532, -0.055, 20.432], [4.102, 3.49, 18.477], [2.694, 8.707, 23.813], [10.665, 1.711, 24.007], [3.946, 1.711, 25.399], [5.091, 6.962, 25.828], [2.68, 5.159, 21.687], [9.343, 3.587, 18.58], [9.162, 6.089, 19.328], [9.588, 1.601, 20.016], [6.168, 5.652, 14.933], [5.582, 6.869, 20.428], [6.672, 5.327, 20.247], [3.114, 2.883, 15.924], [7.68, 6.582, 15.395], [8.297, 1.376, 17.146], [6.854, 4.358, 13.694], [8.567, 6.172, 17.638], [7.755, 8.004, 12.526], [6.582, 8.898, 16.896], [12.062, 8.74, 20.276], [6.645, 3.054, 18.701], [11.258, 7.598, 15.012], [5.973, 9.992, 18.102], [2.917, 2.511, 17.555], [3.902, -0.139, 14.832], [5.637, 6.678, 13.417], [4.405, 3.485, 13.286], [3.855, 9.383, 19.797], [4.62, 1.72, 20.327], [10.038, 5.704, 16.654], [8.189, 2.196, 18.606], [5.191, 8.014, 15.996], [11.665, 6.765, 16.45], [3.141, 0.718, 17.748], [9.325, 3.611, 21.447], [3.627, 8.619, 14.908]]}, "run_times": ["melt and quench of 2 cells with the learned potential PET-MAD, 64 runs (174 atoms): 2,649 to 7,517 s each on 4 vCPUs (AMD EPYC, Intel Xeon).", "r²SCAN relaxation, 128 runs (174 atoms): 119 to 996 s each on 16 vCPUs (AMD EPYC, Intel Xeon).", "HSE06 single point, 4 runs (174 atoms): 611 to 1,104 s each on 16 vCPUs (AMD EPYC, Intel Xeon)."]}